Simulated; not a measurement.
{"formula": "K2UGeO6", "space_group": "P4_2/m", "property": "orbital make-up of the electronic states", "method": {"name": "r²SCAN, with Löwdin's projections of the states", "program": "our DFT code", "known_error": "In our tests on 61 crystals, our DFT code and VASP agreed within 0.05 eV on a centre and 1 point on a share nine times in ten, but another choice of orbitals often changes a share by 10 to 60% of itself, and typically moves a centre by 0.1 eV, or by 0.3 for an early metal's d and 0.7 for a metal's p."}, "notes": ["Our DFT code projects the states on free atoms' orbitals, made orthogonal by Löwdin's method, and our own script averages over energy, so counts and shares are approximate.", "A shell's centre is the mean energy of the middle 80% of its filled states, over all its element's atoms, and its marks are the means around their 10% and 90% points. Its count includes its share of the bonds, so a formally empty shell has one too.", "What a shell has below the lowest energy that is counted, as in the 2s bands of N, O and F, is left out, so its count can be short.", "Energies are from the valence-band top, and states are counted down to −12 eV, or −17 for K 3p and Ge 4s. A shell may have gaps between its marks, so its centre is a mean and needn't be a level. Weight in a distant band can pull a mark far out, and the centre too.", "In reality the 5f states of U are much changed by spin–orbit coupling and by correlation, which are left out, so their figures are only a rough guide.", "The shares of the highest filled and the lowest empty state are means over any states that are degenerate with them. Those within 0.3 eV can differ, since a flatter band nearby can outweigh that state.", "The rest of the states lies in shells that aren't named, such as most elements' outer s, or in no orbital, as between the atoms. Most metals' empty p shells aren't projected on, so their neighbours' counts and shares take in part of that weight.", "The d shell of U is wide enough to take in part of the neighbours' states, so its weight in the filled states can be too high.", "The remaining notes are on the crystal's structure and ground state.", "Where empty 5f levels set the gap, that in r²SCAN can be far narrower than a hybrid functional's, and we haven't tested it against measurement.", "With spin–orbit coupling a gap in r²SCAN is usually too narrow, so it needn't be nearer the real one than the gap without."], "values": {"filled_shells": {"K 3p": {"electrons_per_atom": 6.0, "centre_eV": -11.45, "lower_mark_eV": -11.8, "upper_mark_eV": -11.2}, "U 6d": {"electrons_per_atom": 1.7, "centre_eV": -3.09, "lower_mark_eV": -4.7, "upper_mark_eV": -1.8}, "U 5f": {"electrons_per_atom": 2.5, "centre_eV": -1.7, "lower_mark_eV": -3.2, "upper_mark_eV": -0.3}, "Ge 4s": {"electrons_per_atom": 0.6, "centre_eV": -6.48, "lower_mark_eV": -11.8, "upper_mark_eV": -5.5}, "Ge 4p": {"electrons_per_atom": 1.0, "centre_eV": -3.43, "lower_mark_eV": -4.1, "upper_mark_eV": -1.8}, "O 2p": {"electrons_per_atom": 4.8, "centre_eV": -1.96, "lower_mark_eV": -4.1, "upper_mark_eV": -0.5}}, "shares_within_0.3_eV_of_the_valence_band_top_percent": {"O 2p": 78, "U 5f": 14, "the rest": 7}, "shares_within_0.3_eV_of_the_conduction_band_bottom_percent": {"U 5f": 98, "O 2p": 1, "the rest": 1}, "shares_of_the_highest_filled_state_percent": {"O 2p": 81, "U 5f": 12, "the rest": 7}, "shares_of_the_lowest_empty_state_percent": {"U 5f": 100}}, "structure": {"cell": {"a": 5.772, "c": 9.747}, "sites": [["K", "2c", 0, 0.5, 0], ["K", "2e", 0, 0, 0.25], ["U", "2d", 0, 0.5, 0.5], ["Ge", "2f", 0.5, 0.5, 0.25], ["O", "4j", 0.2056, 0.1197, 0], ["O", "8k", 0.2657, 0.3852, 0.3447]], "relaxed_in": "r²SCAN", "starting_structure": "a calculated one from the Open Quantum Materials Database"}, "ground_state": {"method": "r²SCAN", "program": "our DFT code", "energy_above_hull_meV_per_atom": 0, "magnetic_order": "none"}, "notes_on_the_results": {"notes": ["The highest energy at which K 3p holds most of the states is −10.80 eV, and the next band begins 4.05 eV above that."]}, "run_times": {"this_property": ["Our DFT code, r²SCAN single point with density of states (20 atoms, 75 k-points, 600-point k-mesh for the density of states): 30 s on 16 vCPUs (AMD EPYC)."]}}